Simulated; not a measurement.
{"formula": "YCr6Ge6", "space_group": "Amm2", "property": "surface energy and work function", "of": {"face": "(0 1 1)", "terminations": ["2 Ge, with Y at 0.09 Å beneath it as cut", "2 Ge, with 2 Cr at 0.78 Å beneath it as cut"]}, "method": {"name": "r²SCAN on a slab", "program": "dft", "known_error": "In our r²SCAN tests on four faces of Fe and Ni, work functions were 0.25 to 1.0 eV too low, and Fe's mean surface energy matched measurement; other magnets' are untested."}, "notes": ["The slab was started in the crystal's magnetic order, and no other was tried at the face.", "The surface stress is rough: in our test on one face of a metal, it went from 0.8 to 1.9 N/m with the mesh and the thickness.", "The moments are sizes, for each element's outermost atoms, however deep those lie. Each is within a sphere whose radius is about 0.4 of its atom's shortest bond, so a change in that bond at the face changes the value by that alone.", "The cut breaks 17.9 Cr–Ge (2.59 to 2.78 Å), 9.0 Cr–Cr (2.65 to 2.83 Å), 6.7 Y–Ge (3.02 to 3.17 Å) and 4.5 Y–Cr (3.42 Å) bonds per nm², for the two new faces together.", "The slab's two sides differ, so its energy and stress are their means, and any pair of numbers is in the order of the terminations.", "The slab is bare and stoichiometric. A learned potential (PET-OMat) chose its cut and starting positions, from which r²SCAN relaxed it, with its middle held. A reconstruction may have been missed, and no other thickness was tried.", "The remaining notes are on the crystal's structure and ground state.", "r²SCAN can give a metal moments that are too large, or that the real one lacks, and can choose the wrong order.", "r²SCAN's large moments on Cr made several metals' volumes over 5% too large in our tests."], "caution": "The crystal's structure or ground state is in some doubt; see the notes after the results.", "structure": {"cell": {"a": 8.286, "b": 9.376, "c": 5.295}, "sites": [["Y", "2a", 0, 0, 0], ["Cr", "4c", 0.253, 0, 0.4798], ["Cr", "8f", 0.2508, 0.2437, 0.2621], ["Ge", "4c", 0.3473, 0, 0.9801], ["Ge", "4d", 0, 0.1619, 0.5073], ["Ge", "4e", 0.5, 0.1647, 0.5145]], "relaxed_in": "r²SCAN", "starting_structure": "a calculated one from the Materials Project", "slab": {"atoms": 78, "thickness_A": 13.8, "surface_cell": {"a": 8.29, "b": 10.77, "gamma": 90.0}}}, "values": {"mean_surface_energy_J_per_m2": 1.26, "work_function_eV": [3.84, 4.63], "mean_tensile_surface_stress_averaged_over_directions_N_per_m": 0.2, "outer_atoms_move_out_from_slab_middle_A": [{"Ge": -0.06}, {"Ge": -0.04}], "moment_within_spheres_of_topmost_atoms_μB": [{"Cr": 3.35}, {"Cr": 3.01}], "their_moment_within_spheres_in_the_crystal_μB": [{"Cr": 2.77}, {"Cr": 2.77}]}, "ground_state": {"method": "r²SCAN", "program": "dft", "energy_above_hull_meV_per_atom": 0, "magnetic_order": "antiferromagnetic"}, "notes_on_the_results": {"notes": ["The remaining notes are on the crystal's structure and ground state.", "The crystal's relaxation began in space group P6/mmm with 13 atoms in the primitive cell, and didn't keep that symmetry.", "A non-collinear magnetic order, of which none was calculated, is likely to be lower."]}, "run_times": {"this_property": ["The learned potential PET-OMat, first guess at the structure, which DFT may not use (26 atoms): 10 s on 4 vCPUs (AMD EPYC).", "The learned potential PET-OMat, screening and relaxations of candidate slabs, 3 runs (at most 96 atoms): from 39 s (1 face) to 2.5 min (7 faces) on 16 vCPUs, summing to 4.3 min.", "r²SCAN relaxation in a fixed cell, 4 runs (spin-polarised, cell with vacuum): from 2.9 min (52 atoms, 28 k-points, 7 steps) to 6.2 min (52 atoms, 28 k-points, 8 steps) on 16 vCPUs (AMD EPYC), summing to 18 min.", "r²SCAN single point, 7 runs (spin-polarised): from 1.8 min (26 atoms, 539 k-points) to 6.5 min (78 atoms, 42 k-points, cell with vacuum) on 16 vCPUs (AMD EPYC), summing to 25 min.", "Together these used 13 vCPU-hours.", "These runs were for 4 cuts of its faces together."]}}